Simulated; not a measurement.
{"formula": "CeRhIn5", "space_group": "P4/mmm", "property": "the elastic constants, and the bulk, shear and Young's moduli", "method": {"name": "small strains, starting from the crystal as relaxed in revTPSS", "program": "VASP 6.6.1", "run_in": "revTPSS", "as_run": ["VASP strained the relaxed crystal, in revTPSS."], "in_general": "The cell is strained slightly along each independent direction, its atoms are relaxed, and the elastic constants are read from the stresses, in the ground state's own method and magnetic order. The moduli are Hill's means for a dense polycrystal at 0 K. They say how a perfect crystal gives at first, and nothing of when it yields or breaks. Our DFT code, VASP or ABINIT gives the forces and stresses, and our own scripts fit the constants to them. Outside our DFT code they also relax the atoms, and they correct VASP's stress for its cutoff."}, "notes": ["VASP strained the relaxed crystal, in revTPSS."], "structure": {"cell": {"a": 4.623, "c": 7.431}, "sites": [["Ce", "1a", 0, 0, 0], ["Rh", "1b", 0, 0, 0.5], ["In", "1c", 0.5, 0.5, 0], ["In", "4i", 0, 0.5, 0.3026]], "relaxed_in": "revTPSS", "starting_structure": "a calculated one from the Materials Project"}, "values": {"bulk_modulus_in_GPa": null, "shear_modulus_in_GPa": null, "Young's_modulus_in_GPa": null}, "notes_on_the_results": {"notes": ["Stiffness: no result. A strained cell's calculation didn't finish."]}, "run_times": {"this_calculation": ["The learned potential PET-OMat, finite-difference Hessian to precondition DFT's relaxation (7 atoms): 11 s on 4 vCPUs (AMD EPYC).", "VASP, revTPSS relaxation in a fixed cell for the elastic constants, unfinished (7 atoms, 2,025 k-points, spin-polarised): 5.0 h on 32 vCPUs (AMD EPYC).", "Together these used 160 vCPU-hours."]}}